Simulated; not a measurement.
{"title": "Selective deposition: Hf(NMe₂)₄ [tetrakis(dimethylamido)hafnium] on a layer of the inhibitor butanal on bare cubic TaN(100), distorted", "layer": {"each_molecule_binds_by": "butanal → butanal*", "molecules_in_the_full_cell": 6, "molecules_per_nm2": 3.9, "note": "The layer is taken as given here, whether or not it would form and last at a process's temperature."}, "notation": "A star marks what is bound to the surface, and an inhibitor's group is written as its formula in square brackets.", "series": [{"series": "Selective deposition: Hf(NMe₂)₄ [tetrakis(dimethylamido)hafnium] on a layer of butanal on each surface", "what_changes": "the surface"}, {"series": "Selective deposition: each precursor on a layer of butanal on bare cubic TaN(100), distorted", "what_changes": "the precursor"}, {"series": "Selective deposition: Hf(NMe₂)₄ [tetrakis(dimethylamido)hafnium] on a layer of each inhibitor on bare cubic TaN(100), distorted", "what_changes": "the inhibitor"}], "method": {"slab": "The slab was cut from the bulk crystal, with 3 atomic layers. The lowest is held at the bulk's places. The best arrangements from annealing with the learned potential PET-MAD-S were at most 0.01 eV lower in DFT. Learned potentials proposed the layer's packing. For this record DFT relaxed all but the 32 held atoms of the slab's 174 (Ta₄₈C₂₄H₄₈N₄₈O₆), in a periodic cell of 12.41 by 12.41 Å at 90° (1.54 nm²) that is 30 Å high. Those atoms and that height are the full layer's.", "dft": "Plane-wave PAW DFT, with a cutoff of 540 eV (around which the plane waves fade out), a 3×3 mesh of k-points centred on Γ, Gaussian smearing of 0.2 eV and a dipole correction. Each gas is one molecule in a box, at the same cutoff. Structures were converged on r²SCAN+rVV10's own forces, to 0.05 eV/Å, or at worst 0.1, unless a doubt says otherwise, by our optimiser, in which a learned potential only chooses the next point. Each energy is then a single point with a search for lower electronic states, magnetic ones included. The values in optB88-vdW and rev-vdW-DF2 are such single points on r²SCAN+rVV10's structures, and not those methods' own minima or saddles.", "search": "The structures were proposed by the potential PET-MAD (PET-MAD-S 1.6, learned from r²SCAN without spin), with D3(BJ) added. It would flatten this face, so its forces on the face's atoms were shifted to vanish at the clean slab's structure in DFT. For binding, the whole precursor was dropped on the layer from up to 26 starts, and the lowest were briefly annealed with the layer. A reaction's own start counts as bound too, unless the potential's way in to it has a hump that would hinder it. A lower start behind such a hump is noted, or listed as a reaction if it binds by over 1.8 eV. Each search's energies count from the lowest, in DFT, of a few forms of the layer alone, among them any lower one that it had itself made. These reactions were searched, unless a note says otherwise: the sort that is fastest on the clean face and up to two others, at the roomiest places that the layer leaves, and the likeliest of a few sorts of attack on the inhibitor. For each, the precursor was lowered into the layer from up to 26 starts, held with its bonds half made, and annealed. The lowest structures were climbed to saddles, or scanned along those bonds. Where the top was low, the precursor was also drawn back out by stages, to look for a higher point on its way in. DFT then converged the best path's top and its products, but didn't follow the path between them. A saddle has a negative curvature in DFT along the reacting bonds, and may have soft unstable motions besides. Where none was reached, the top is a structure that springs held, without the springs' energy, which can lie above or below the true saddle. Where the way in has a top too, the values are for the one whose free energy at 500 K is estimated to be higher, and each rate takes whichever is higher by its own method and temperature. A second learned potential also annealed some of the best structures, and its structure is used where DFT found that clearly lower. A lower pose or path, or another reaction altogether, may exist.", "states": "All of these are r²SCAN+rVV10's, unless a key names another method. An atom's number is its place in the cell, and a bonded neighbour is any atom within about 1.3 times the sum of the covalent radii, which at a saddle can be a mere contact. Energies count from the surface before the step, with any arriving gas far away. Atoms' moments are Hirshfeld's. The dipole is the whole cell's, and is positive where its positive end is on top. The room above a site is the mean distance to the inhibitors' nearest heavy atom from points 1.5, 3 and 4.5 Å above it, each counted up to 6 Å. Positions are those of the precursor and the atoms that hold it, with the vacuum along +z.", "rates": "Rates are by transition-state theory, from each named method's energies on r²SCAN+rVV10's structures, with a value for each temperature. The spread is the range of the methods' logarithms. rev-vdW-DF2 and optB88-vdW are close kin, so their agreement shows little. Gases are ideal, with their translation, rigid rotation, symmetry number and spin. Estimated vibrations come from a rule of ours, which turns a gas's rigid motions into soft vibrations and is fitted to calculated ones, so their prefactors are only typical ones. On 919 calculated states, most of them outside that fit, it misses the free energy's thermal part by 12% on average (about 13-fold in a rate at 280 °C), and by far more with bulky ligands, so it's shifted to match a like calculated state where there is one. For a bulky precursor that is bonded or reacting on an insulator's layer, that shift instead comes from fits of ours to how tightly its structure is held, made on about 4,000 calculated states. With each face left out in turn, they miss those states' thermal part by 5% on average (about threefold in a rate at 250 °C). They're less sure in the most crowded states, and at a top that is no saddle. On a conductor's layer the same fits are used, and are less sure, since they were made on insulators. They're corrected there by half of their mean miss on the clean face, for that precursor or else for others. Every site is taken to cover 0.2 nm², to match the calculated one, to ignore its neighbours and to trap each molecule that strikes it while it's empty. Desorption follows from that by detailed balance. “At once” marks a constant over kT/h, about 10¹³ s⁻¹, where this theory fails and no spread is given. A reaction's rate is how fast an unreacted site is converted for good, if that were its only reaction. A product can fall back until its by-product leaves, or until a further step uses it up, which is assumed to take a second. Only the time that a site spends unreacted is counted, so a rate can exceed that step's. An H atom that splits off an arriving molecule on a metal is assumed not to return. The rate includes the wait for a molecule, so it can't exceed the collisions, and methods that all reach that limit may still differ on the barrier. Tunnelling, other conformers and a weakly bound molecule's free gliding are left out, so the spread isn't the whole error. These are single steps on an ideal face, and not rates of growth."}, "known_errors": ["This method's transition states missed our check against measurements: r²SCAN+rVV10 put 18 of 19, mostly of small molecules on silicon and metals, lower against the gas than experiments do, and was off by 0.38 eV on average (76% of their mean size, or 3.7 decades in a rate at 250 °C), and rev-vdW-DF2 by 0.30 eV (59%). A second check judged r²SCAN+rVV10's mean errors by pass marks that we fixed beforehand. Its measurements are mostly of small molecules, and its desorptions mostly of weakly bound ones, near 200 K. The 55 free-energy barriers to desorption from metals were 22% off, mostly too high, which passes, but is no better than guessing one value for all (rev-vdW-DF2 was 30% off, mostly too low, and misses). Without Au and Ag r²SCAN+rVV10's error is 32%, which would miss. The 31 on bare oxides and graphite were 18% off, which passes (rev-vdW-DF2 was 29% off, and misses). The 20 prefactors of desorption were 1.5 decades off, mostly too high, which only just passes, but is no better than guessing one value for all. The 16 free-energy barriers to a first reaction on metals were 26% off, mostly too low, which misses (rev-vdW-DF2 was 26% off, mostly too low, and misses). The 14 free-energy barriers to a layer's decomposition on metals were 51% off, mostly too high, which misses, and is no better than guessing one value for all (rev-vdW-DF2 was 50% off, and misses). The worst was four times too high, in a perfect layer that left its fragments no free site, and 3 more layers gave no value. The 10 chances that a precursor reacts at a collision were 4.2 decades off, too high in 8, which misses, and is no better than guessing one value for all (rev-vdW-DF2 was 4.0 decades off, too high in 8, and misses). About half of those references are our estimates from the dose that saturates a face, whereas the calculation is for its best site. The 12 chances that H₂ or CH₄ reacts at a collision with a metal were 1.6 decades off, too high in 12, which passes (rev-vdW-DF2 was 1.0 decades off, too high in 10, and passes). The 43 full layers' densities were 27% off, which misses. On metals the outcome was right for 42 of 43 molecules that react on heating, and 18 of 27 that leave whole, which misses. Another 5 of its slowest cases hadn't ended. No rate was checked for a precursor of Mo, Ru or Hf, on a native oxide, or for any precursor on a layer.", "The layer is one packing in a small periodic cell, on an ideal slab, and a missing molecule repeats in every cell. A real layer has a range of gaps, and boundaries and dirt, and can spread aside to make room. A co-reactant can also change it, as by hydrolysing a silane's remaining ligands. So these numbers don't say whether a real film grows. No barrier in a layer has been checked against a measurement.", "Forty cases on layers were searched again, from another seed and with twice the effort. In r²SCAN+rVV10, 76 bound states moved by 0.06 eV on average (5% of the binding), and three were lower by 0.2 to 0.9 eV. 126 reactions' tops moved by 0.15 eV (13% of their mean distance from the gas's level): 12 were lower by 0.2 to 1.3 eV, and 14 higher by 0.2 to 1.0. So the fastest rate at 250 °C moved over a hundredfold on 17 of 75 faces. Both searches share their potentials and their rules for sites, and can miss the same path.", "Outside the rates, energies are electronic ones, extrapolated to no smearing, with no zero-point, thermal or entropy terms and no spin–orbit coupling. They hold for this slab and coverage, and the slab's size wasn't varied for this case.", "These are calculated steps on ideal slabs, and no forecast of whether or where a film grows, even where the methods agree. A rule that we built on such steps called 22 of 50 published cases of selective deposition rightly (44%), where always saying “no selectivity” gets 25.", "The TaN(100) slab isn't in its lowest form. The values here count from the slab as it was prepared, unless they say otherwise. We didn't test whether a state has taken a lower form.", "Our TaN(100) has only three planes, which may be too few. "], "doubts": ["Real cubic TaN has vacancies. This perfect, thin slab distorts, which lifts one top N in four and lowers the energy by about 0.17 eV for each top Ta. That pattern is this cell's, not a measured one, and an adsorbate can change it."], "on_the_full_layer": {"the_layer_alone": {"room_above_the_roomiest_site_Å": 2.4, "moments_muB": {"cell": 0.41}, "work_function_eV": 3.54, "dipole_e_Å": 0.0}, "binding": {"doubts": ["Some of these results are doubtful; see the notes after them."], "value": {"quantity": "adsorption energy of the whole precursor, which is negative where it binds", "eV": {"r²SCAN+rVV10": -0.73, "optB88-vdW": -0.92, "rev-vdW-DF2": -0.61}, "agreement": "The slab's 3 methods with dispersion agree on the sign, and span 0.31 eV, or 42% of r²SCAN+rVV10's value."}, "held_by": "no bond or hydrogen bond, going by distances", "shortest_distances_Å": {"its H to an inhibitor's H": 2.17}, "height_of_its_Hf_above_the_undisturbed_layer's_highest_heavy_atom_Å": 2.0, "bader_charge_of_the_bound_molecule_e": 0.01, "notes": ["In optB88-vdW the atoms' moments differ much from r²SCAN+rVV10's in the bound precursor and the layer alone.", "In rev-vdW-DF2 the atoms' moments differ much from r²SCAN+rVV10's in the bound precursor and the layer alone."], "notes_on_the_results": {"doubts": ["The program warned of the electronic state or energy of the bound precursor (changed order)."]}}, "reactions": [{"sort": "scission of one of its C–H bonds on the face's metal atoms", "equation": "Hf(NMe₂)₄ → C₈H₂₃HfN₄* + H*, by C–H scission, on the face's metal atoms", "outcome": "DFT converged a saddle, which in the learned potential leads from the whole precursor to the products. On the way in between the inhibitors, the potential found no hump that lay above both its own top of the reaction and a level 1.1 eV under the gas.", "doubts": ["Some of these results are doubtful; see the notes after them."], "values": [{"quantity": "energy of the saddle, from the layer and the gas apart", "eV": {"r²SCAN+rVV10": 1.5, "optB88-vdW": 1.29, "rev-vdW-DF2": 1.67}, "agreement": "The slab's 3 methods with dispersion agree on the sign, and span 0.38 eV, or 25% of r²SCAN+rVV10's value."}, {"quantity": "barrier, from the bound precursor to the saddle", "eV": {"r²SCAN+rVV10": 2.23, "optB88-vdW": 2.21, "rev-vdW-DF2": 2.28}, "agreement": "The slab's 3 methods with dispersion span 0.07 eV, or 3% of r²SCAN+rVV10's value."}, {"quantity": "that top less the same reaction's on the clean face, each from its own reactants apart, in its own cell and at its own best site, which needn't be the same one", "eV": {"r²SCAN+rVV10": 5.28, "optB88-vdW": 4.5, "rev-vdW-DF2": 4.65}, "agreement": "The slab's 3 methods with dispersion agree on the sign, and span 0.78 eV, or 15% of r²SCAN+rVV10's value."}, {"quantity": "reaction energy with all the products on the surface, from the layer and the gas apart", "eV": {"r²SCAN+rVV10": 0.7, "optB88-vdW": 0.52, "rev-vdW-DF2": 1.01}, "agreement": "The slab's 3 methods with dispersion agree on the sign, and span 0.49 eV, or 70% of r²SCAN+rVV10's value."}], "notes": ["In optB88-vdW the atoms' moments differ much from r²SCAN+rVV10's in the reaction's top, the products on the surface and the layer alone.", "In rev-vdW-DF2 the atoms' moments differ much from r²SCAN+rVV10's in the reaction's top, the products on the surface and the layer alone."], "states": [{"state": "the reaction's top", "energy_eV": 1.5, "lengths_Å": {"C176–H180": 1.63, "H180–Ta74": 2.14, "C176–Ta73": 2.5}, "height_of_its_Hf_above_the_undisturbed_layer's_highest_heavy_atom_Å": 0.0, "bonded_neighbours_Å": {"Ta73": "H180 1.84, N89 2.14, N85 2.17, N92 2.22, N88 2.28, N57 2.36, C176 2.50", "Ta74": "H180 2.14, N85 2.19, N89 2.27, N86 2.31, N90 2.39, C165 2.22, C139 2.29", "C176": "H181 1.09, H179 1.10, N177 1.42, Ta73 2.50", "H180": "Ta73 1.84, Ta74 2.14"}, "bader_charges_e": {"Ta73": 2.07, "Ta74": 2.18, "C176": 0.15, "H180": -0.23}, "moments_muB": {"cell": 0.09, "Ta73": 0.02, "Ta74": 0.0, "C176": 0.0, "H180": 0.0}, "work_function_eV": 3.4, "dipole_e_Å": 0.1}, {"state": "the products on the surface", "energy_eV": 0.7, "lengths_Å": {"C176–H180": 2.16, "H180–Ta74": 1.85, "C176–Ta73": 2.21}, "height_of_its_Hf_above_the_undisturbed_layer's_highest_heavy_atom_Å": 0.1, "bonded_neighbours_Å": {"Ta73": "H180 1.84, N89 2.15, N85 2.17, N92 2.18, N88 2.20, C176 2.21", "Ta74": "H180 1.85, N85 2.21, N89 2.28, N86 2.29, N90 2.37, C165 2.25, C139 2.30", "C176": "H179 1.09, H181 1.10, N177 1.45, Ta73 2.21", "H180": "Ta73 1.84, Ta74 1.85"}, "bader_charges_e": {"Ta73": 2.3, "Ta74": 2.23, "C176": -0.02, "H180": -0.37}, "moments_muB": {"cell": 1.66, "Ta73": 0.02, "Ta74": 0.0, "C176": 0.0, "H180": 0.0}, "work_function_eV": 3.56, "dipole_e_Å": -0.03}], "positions_Å": {"the reaction's top": "N57 10.83 4.73 8.14; Ta73 10.88 4.78 10.49; Ta74 10.81 7.64 11.02; N85 9.30 6.24 10.27; N86 9.35 9.29 10.32; N88 9.22 3.23 10.38; N89 12.44 6.23 10.30; N90 12.41 9.28 10.33; N92 12.33 3.10 10.68; C139 9.34 7.83 12.77; C165 12.21 7.79 12.74; Hf175 9.88 4.61 15.98; C176 10.73 4.42 12.97; N177 9.72 4.84 13.87; C178 8.37 4.74 13.35; H179 10.58 3.39 12.61; H180 10.87 5.76 12.05; H181 11.73 4.52 13.39; H182 8.22 5.45 12.50; H183 7.63 5.06 14.10; H184 8.11 3.72 13.03; C185 12.75 4.30 16.73; N186 11.48 3.61 16.73; C187 11.51 2.43 17.56; H188 13.58 3.66 16.40; H189 12.72 5.17 16.06; H190 13.01 4.68 17.73; H191 10.53 1.94 17.58; H192 11.80 2.66 18.60; H193 12.24 1.69 17.19; C194 9.06 7.38 16.66; N195 9.95 6.32 17.07; C196 10.39 6.49 18.44; H197 9.57 8.36 16.65; H198 8.18 7.47 17.31; H199 8.70 7.21 15.64; H200 9.55 6.49 19.14; H201 11.08 5.69 18.72; H202 10.92 7.44 18.57; C203 8.11 3.79 18.23; N204 8.26 3.71 16.79; C205 7.07 3.19 16.17; H206 9.03 4.15 18.71; H207 7.29 4.46 18.53; H208 7.89 2.79 18.65; H209 7.23 3.01 15.10; H210 6.78 2.23 16.62; H211 6.21 3.87 16.27"}, "notes_on_the_results": {"doubts": ["The program warned of the electronic state or energy of the reaction's top (uncompensated moments).", "The single point of the products on the surface lies 0.05 eV below the run that made its structure, so the two are probably in different electronic states."]}}, {"sort": "scission of its Hf–NMe₂ bond", "equation": "Hf(NMe₂)₄ → Hf(NMe₂)₃* + NMe₂*"}], "not_searched": ["No attack on the inhibitor was searched, since none of the usual sorts suits it and this precursor.", "The clean face's reaction Hf(NMe₂)₄ → C₈H₂₃HfN₄* + H*, by C–H scission, with the H going to the face's N wasn't searched here."], "rates": {"celsius": [150, 250, 350], "gas_pressure_Pa": 10, "log10_collisions_with_a_site_per_second": [4.1, 4.1, 4.0], "the_whole_molecule": {"vibrations": "estimated", "entropy_of_adsorption_J_per_mol_K_at_250_C_and_1_bar": -215, "desorption": {"log10_rate_constant_per_second": {"r²SCAN+rVV10": [11.7, "at once", "at once"], "rev-vdW-DF2": ["at once", "at once", "at once"], "optB88-vdW": [9.5, 11.4, 12.6]}}, "log10_share_of_sites_taken_if_it_did_not_react": {"r²SCAN+rVV10": [-7.6, -9.1, -10.0], "rev-vdW-DF2": [-9.0, -10.2, -11.0], "optB88-vdW": [-5.4, -7.3, -8.5], "spread": [3.6, 2.9, 2.5]}}, "reactions": [{"equation": "Hf(NMe₂)₄ → C₈H₂₃HfN₄* + H*, by C–H scission, on the face's metal atoms", "note": "By r²SCAN+rVV10 at 150 °C its H could return within a second, so its rate holds only if that H is carried off.", "vibrations": "estimated", "over_its_transition_state_from_the_bound_molecule": {"log10_prefactor_per_second_at_250_C": 9.4, "arrhenius_activation_energy_eV_at_250_C": {"r²SCAN+rVV10": 2.09, "rev-vdW-DF2": 2.14, "optB88-vdW": 2.07}, "log10_rate_constant_per_second": {"r²SCAN+rVV10": [-15.4, -10.7, -7.4], "rev-vdW-DF2": [-16.0, -11.2, -7.9], "optB88-vdW": [-15.2, -10.5, -7.3], "spread": [0.8, 0.7, 0.6]}}, "log10_reverse_rate_constant_per_second": {"r²SCAN+rVV10": [3.5, 5.3, 6.6], "rev-vdW-DF2": [5.1, 6.7, 7.8], "optB88-vdW": [3.8, 5.6, 6.9], "spread": [1.6, 1.4, 1.2]}, "log10_chance_that_a_colliding_molecule_reacts_before_it_leaves": {"r²SCAN+rVV10": [-27.1, -23.8, -21.5], "rev-vdW-DF2": [-29.2, -25.5, -22.9], "optB88-vdW": [-24.7, -21.8, -19.9], "spread": [4.5, 3.7, 3.0]}, "log10_rate_per_site_per_second_if_it_were_the_only_reaction": {"r²SCAN+rVV10": [-23.0, -19.7, -17.5], "rev-vdW-DF2": [-25.0, -21.4, -18.9], "optB88-vdW": [-20.5, -17.7, -15.8], "spread": [4.5, 3.7, 3.1]}}, {"equation": "Hf(NMe₂)₄ → Hf(NMe₂)₃* + NMe₂*"}]}}, "on_the_layer_with_one_molecule_missing": {"doubts": ["Some of these results are doubtful; see the notes after them."], "the_layer_alone": {"room_above_the_roomiest_site_Å": 3.2, "moments_muB": {"cell": 0.28}, "work_function_eV": 3.55, "dipole_e_Å": 0.05}, "binding": {"doubts": ["Some of these results are doubtful; see the notes after them."], "value": {"quantity": "adsorption energy of the whole precursor, which is negative where it binds", "eV": {"r²SCAN+rVV10": -0.97, "optB88-vdW": -1.15, "rev-vdW-DF2": -0.83}, "agreement": "The slab's 3 methods with dispersion agree on the sign, and span 0.32 eV, or 33% of r²SCAN+rVV10's value."}, "held_by": "no bond or hydrogen bond, going by distances", "shortest_distances_Å": {"its H to an inhibitor's H": 2.16}, "height_of_its_Hf_above_the_undisturbed_layer's_highest_heavy_atom_Å": 2.5, "bader_charge_of_the_bound_molecule_e": 0.03, "notes": ["optB88-vdW's values are less sure, since the program warned of the bound precursor (density in vacuum).", "In optB88-vdW the atoms' moments differ much from r²SCAN+rVV10's in the bound precursor and the layer alone.", "rev-vdW-DF2's values are less sure, since the program warned of the bound precursor (density in vacuum).", "In rev-vdW-DF2 the atoms' moments differ much from r²SCAN+rVV10's in the bound precursor and the layer alone."], "notes_on_the_results": {"doubts": ["The single point of the bound precursor lies 0.06 eV below the run that made its structure, so the two are probably in different electronic states.", "The program warned of the electronic state or energy of the bound precursor (density in vacuum)."]}}, "reactions": [{"sort": "scission of one of its C–H bonds on the face's metal atoms", "equation": "Hf(NMe₂)₄ → C₈H₂₃HfN₄* + H*, by C–H scission, on the face's metal atoms", "outcome": "DFT converged a saddle. On the way in between the inhibitors, the potential found no hump that lay above both its own top of the reaction and a level 1.1 eV under the gas.", "doubts": ["Some of these results are doubtful; see the notes after them."], "values": [{"quantity": "energy of the saddle, from the layer and the gas apart", "eV": {"r²SCAN+rVV10": 0.19, "optB88-vdW": 0.06, "rev-vdW-DF2": 0.43}, "agreement": "The slab's 3 methods with dispersion agree on the sign, and span 0.37 eV, or 195% of r²SCAN+rVV10's value."}, {"quantity": "barrier, from the bound precursor to the saddle", "eV": {"r²SCAN+rVV10": 1.16, "optB88-vdW": 1.21, "rev-vdW-DF2": 1.26}, "agreement": "The slab's 3 methods with dispersion span 0.10 eV, or 9% of r²SCAN+rVV10's value."}, {"quantity": "that top less the same reaction's on the clean face, each from its own reactants apart, in its own cell and at its own best site, which needn't be the same one", "eV": {"r²SCAN+rVV10": 3.97, "optB88-vdW": 3.27, "rev-vdW-DF2": 3.41}, "agreement": "The slab's 3 methods with dispersion agree on the sign, and span 0.70 eV, or 18% of r²SCAN+rVV10's value."}, {"quantity": "reaction energy with all the products on the surface, from the layer and the gas apart", "eV": {"r²SCAN+rVV10": -0.33, "optB88-vdW": -0.53, "rev-vdW-DF2": -0.06}, "agreement": "The slab's 3 methods with dispersion agree on the sign, and span 0.47 eV, or 142% of r²SCAN+rVV10's value."}], "notes": ["In optB88-vdW the atoms' moments differ much from r²SCAN+rVV10's in the reaction's top, the products on the surface and the layer alone.", "In rev-vdW-DF2 the atoms' moments differ much from r²SCAN+rVV10's in the reaction's top, the products on the surface and the layer alone."], "states": [{"state": "the reaction's top", "energy_eV": 0.19, "lengths_Å": {"C163–H167": 1.68, "H167–Ta78": 1.82, "C163–Ta78": 2.42}, "height_of_its_Hf_above_the_undisturbed_layer's_highest_heavy_atom_Å": 1.3, "bonded_neighbours_Å": {"Ta78": "H167 1.82, N90 2.07, N89 2.12, N62 2.37, N94 2.40, N93 2.40, C163 2.42", "C163": "H168 1.09, H166 1.10, N164 1.40, Ta78 2.42", "H167": "Ta78 1.82"}, "bader_charges_e": {"Ta78": 1.95, "C163": 0.19, "H167": -0.23}, "moments_muB": {"cell": 0.29, "Ta78": 0.0, "C163": 0.0, "H167": 0.0}, "work_function_eV": 3.24, "dipole_e_Å": 0.29}, {"state": "the products on the surface", "energy_eV": -0.33, "lengths_Å": {"C163–H167": 2.37, "H167–Ta78": 1.98, "C163–Ta78": 2.22}, "height_of_its_Hf_above_the_undisturbed_layer's_highest_heavy_atom_Å": 1.2, "bonded_neighbours_Å": {"Ta78": "H167 1.98, N90 2.05, N89 2.08, N94 2.35, N93 2.40, N62 2.69, C163 2.22", "C163": "H168 1.10, H166 1.10, N164 1.44, Ta78 2.22", "H167": "Ta74 1.86, Ta78 1.98"}, "bader_charges_e": {"Ta78": 2.22, "C163": -0.02, "H167": -0.4}, "moments_muB": {"cell": -0.01, "Ta78": 0.0, "C163": 0.0, "H167": 0.0}, "work_function_eV": 3.41, "dipole_e_Å": 0.13}], "positions_Å": {"the reaction's top": "N62 1.56 7.90 8.11; Ta78 1.19 7.77 10.44; N89 -0.04 6.05 10.43; N90 0.06 9.50 10.36; N93 3.04 6.25 10.24; N94 3.02 9.31 10.35; Hf162 1.20 7.87 16.03; C163 1.54 7.73 12.84; N164 0.84 7.44 14.01; C165 0.01 6.25 13.92; H166 2.09 6.85 12.45; H167 0.13 7.87 11.92; H168 2.19 8.60 12.94; H169 0.60 5.33 13.80; H170 -0.65 6.32 13.04; H171 -0.63 6.17 14.80; C172 3.31 6.28 17.64; N173 2.09 6.24 16.85; C174 1.67 4.87 16.65; H175 3.64 7.31 17.79; H176 3.16 5.82 18.63; H177 4.13 5.73 17.14; H178 0.73 4.82 16.09; H179 1.51 4.36 17.61; H180 2.42 4.29 16.10; C181 3.65 9.07 15.64; N182 2.41 9.45 16.28; C183 2.45 10.75 16.89; H184 3.59 8.04 15.24; H185 4.51 9.09 16.33; H186 3.89 9.71 14.78; H187 1.48 11.00 17.33; H188 3.21 10.80 17.69; H189 2.70 11.53 16.16; C190 -1.14 9.46 16.81; N191 -0.56 8.14 16.99; C192 -1.34 7.32 17.88; H193 -2.16 9.41 16.43; H194 -1.15 10.04 17.74; H195 -0.56 10.04 16.07; H196 -1.45 7.77 18.87; H197 -2.35 7.15 17.49; H198 -0.86 6.34 18.01"}, "notes_on_the_results": {"doubts": ["Its saddle wasn't followed down to the reactants and the products."]}}, {"sort": "scission of its Hf–NMe₂ bond", "equation": "Hf(NMe₂)₄ → Hf(NMe₂)₃* + NMe₂*", "outcome": "Its products didn't keep their bonds as DFT relaxed them."}], "not_searched": ["No attack on the inhibitor was searched, since none of the usual sorts suits it and this precursor.", "The clean face's reaction Hf(NMe₂)₄ → C₈H₂₃HfN₄* + H*, by C–H scission, with the H going to the face's N wasn't searched here."], "rates": {"celsius": [150, 250, 350], "gas_pressure_Pa": 10, "log10_collisions_with_a_site_per_second": [4.1, 4.1, 4.0], "the_whole_molecule": {"vibrations": "estimated", "entropy_of_adsorption_J_per_mol_K_at_250_C_and_1_bar": -215, "desorption": {"log10_prefactor_per_second_at_250_C": 19.1, "arrhenius_activation_energy_eV_at_250_C": {"r²SCAN+rVV10": 0.85, "rev-vdW-DF2": 0.72, "optB88-vdW": 1.04}, "log10_rate_constant_per_second": {"r²SCAN+rVV10": [8.9, 10.9, 12.2], "rev-vdW-DF2": [10.5, 12.1, "at once"], "optB88-vdW": [6.7, 9.1, 10.7], "spread": [3.8, 3.0, null]}}, "log10_share_of_sites_taken_if_it_did_not_react": {"r²SCAN+rVV10": [-4.8, -6.8, -8.1], "rev-vdW-DF2": [-6.3, -8.1, -9.2], "optB88-vdW": [-2.5, -5.0, -6.6], "spread": [3.8, 3.1, 2.6]}}, "reactions": [{"equation": "Hf(NMe₂)₄ → C₈H₂₃HfN₄* + H*, by C–H scission, on the face's metal atoms", "note": "By r²SCAN+rVV10 at 150 °C its H could return within a second, so its rate holds only if that H is carried off.", "vibrations": "estimated", "over_its_transition_state_from_the_bound_molecule": {"log10_prefactor_per_second_at_250_C": 10.7, "arrhenius_activation_energy_eV_at_250_C": {"r²SCAN+rVV10": 1.02, "rev-vdW-DF2": 1.12, "optB88-vdW": 1.07}, "log10_rate_constant_per_second": {"r²SCAN+rVV10": [-1.5, 0.8, 2.4], "rev-vdW-DF2": [-2.6, -0.1, 1.6], "optB88-vdW": [-2.1, 0.4, 2.0], "spread": [1.1, 0.9, 0.8]}}, "log10_reverse_rate_constant_per_second": {"r²SCAN+rVV10": [6.5, 7.8, 8.6], "rev-vdW-DF2": [7.0, 8.2, 9.0], "optB88-vdW": [5.8, 7.2, 8.1], "spread": [1.2, 1.0, 0.9]}, "log10_chance_that_a_colliding_molecule_reacts_before_it_leaves": {"r²SCAN+rVV10": [-10.4, -10.0, -9.7], "rev-vdW-DF2": [-13.1, -12.2, -11.6], "optB88-vdW": [-8.7, -8.7, -8.6], "spread": [4.4, 3.5, 3.0]}, "log10_rate_per_site_per_second": {"r²SCAN+rVV10": [-6.2, -5.9, -5.7], "rev-vdW-DF2": [-9.0, -8.2, -7.6], "optB88-vdW": [-4.6, -4.6, -4.6], "spread": [4.4, 3.6, 3.0]}}]}, "notes_on_the_results": {"doubts": ["The single point of the layer alone lies 0.05 eV below the run that made its structure, so the two are probably in different electronic states."]}}, "run_times": ["annealing of the layer with the learned potential PET-MAD and D3(BJ), 2 runs (161 to 174 atoms): 329 to 536 s each on 16 vCPUs (AMD EPYC, Intel Xeon).", "search for the precursor's poses on the layer with the learned potential PET-MAD and D3(BJ), 2 runs (198 to 211 atoms): 939 to 1,150 s each on 16 vCPUs (AMD EPYC).", "search for the precursor's reaction in the layer with the learned potential PET-MAD and D3(BJ), 4 runs (198 to 211 atoms): 2,822 to 4,836 s each on 16 vCPUs (AMD EPYC).", "r²SCAN+rVV10 relaxation of a molecule in the DFT code, with the learned potential PET-MAD choosing the steps (37 atoms): 101 s on 16 vCPUs (AMD EPYC).", "r²SCAN+rVV10 single point of a molecule in the DFT code, with a search for lower electronic states (37 atoms): 54 s on 16 vCPUs (AMD EPYC).", "r²SCAN+rVV10 relaxation, with the learned potential PET-MAD choosing the steps, 11 runs (198 to 211 atoms): 602 to 1,427 s each on 32 vCPUs (AMD EPYC, Intel Xeon).", "anneals by molecular dynamics, and relaxations with a learned potential, and not DFT, 8 runs (198 to 211 atoms): 79 to 208 s each on one shared H100.", "r²SCAN+rVV10 single point, with a search for lower electronic states, 10 runs (161 to 211 atoms): 4,455 to 9,802 s each on 32 vCPUs (AMD EPYC, Intel Xeon).", "r²SCAN+rVV10 relaxation, with the learned potential PET-MAD choosing the steps, 8 runs (161 to 174 atoms): 254 to 2,860 s each on 16 vCPUs (AMD EPYC, Intel Xeon).", "r²SCAN+rVV10 search for a saddle in the DFT code, with the learned potential PET-MAD choosing the steps, 6 runs (198 to 211 atoms): 717 to 5,809 s each on 32 vCPUs (AMD EPYC, Intel Xeon).", "rev-vdW-DF2 single point, with a search for lower electronic states, 10 runs (161 to 211 atoms): 682 to 1,360 s each on 32 vCPUs (AMD EPYC, Intel Xeon).", "optB88-vdW single point, with a search for lower electronic states, 10 runs (161 to 211 atoms): 684 to 1,814 s each on 32 vCPUs (AMD EPYC, Intel Xeon).", "rev-vdW-DF2 single point of a molecule in the DFT code, with a search for lower electronic states (37 atoms): 31 s on 16 vCPUs (AMD EPYC).", "optB88-vdW single point of a molecule in the DFT code, with a search for lower electronic states (37 atoms): 23 s on 16 vCPUs (AMD EPYC)."]}